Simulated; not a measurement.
{"material": "amorphous SiO₂/largely crystalline HfO₂ with an oxide layer of 50% Ba and 50% Yb", "family": "dipole layers between amorphous silica and largely crystalline hafnia", "design": {"dopant": "Ba", "codopant": "Yb", "share": 50}, "added_cations_1e14_per_cm2": {"Ba": 3.63, "Yb": 3.63}, "method": "Learned potentials made this structure. NEP89 quenched the two films, and PET-MAD relaxed them, and then, with every mass set to 25 u, melted the middle of the stack at 5000 K, held it at 3200 K for 4.5 ps, cooled it to 1400 K in 9 ps and then to 100 K, and relaxed it. r²SCAN in VASP at 420 eV (PAW, Γ point, dipole correction) then relaxed it for up to 12 steps, towards 0.12 eV/Å. Atoms tagged 0 stayed where the potentials put them, and those tagged 2 moved as one body. A threshold shift is the vacuum step of a blank, which is the same stack with a layer of HfO₂, less this stack's. The learned potential is poor for open 4f shells, so it melted Lu in place of Yb, and only the DFT relaxation tells the two apart. There Yb is trivalent, with its 4f electrons held in the core, so their levels are left out of the gap. Our DFT code has no PAW file of Eu, Gd or Yb with 4f in the core, so VASP calculated these cells. The undoped ones are our DFT code's.", "check_against_measurements": "This method missed its check: for six elements, differences between mean shifts were 0.32 V off, where 0.25 was allowed and predicting no change gives 0.44. That supports a large change's direction, and not its size. The other quantities are unchecked. No measured shift was compared for Ba. No measured shift was compared for Yb.", "limits": "There is no silicon channel, gate metal or fixed charge, and the layer was put at the interface by hand. The potentials have no explicit long-range electrostatics. PET-MAD's energies favour large dipoles more than r²SCAN's do, so it probably exaggerates differences between layers. The slab's free faces can set its gap. The melt's height is fixed by an assumed volume for each oxide, which the added thickness mostly repeats.", "note": "This is one small glass. Its step scatters from glass to glass by 0.6 to 1.2 V, depending on the layer, so only the mean of many is a prediction. A state's shares are of its weight inside VASP's PAW spheres, and another division would give other shares.", "zero_of_the_shifts": "The blank only adds HfO₂ to HfO₂, which should shift nothing, yet its vacuum step lies 0.26 ± 0.05 V from that of the stack with no layer, for an unknown cause. So the zero of these shifts is unsure by about that much, and those from the blank were mostly more negative than the measured ones.", "threshold_shift_of_all_cells_V": {"mean": -0.922, "standard_error": 0.08, "cells": 127, "mean_from_the_stack_with_no_layer": -0.654}, "r2SCAN": {"vacuum_step_hafnia_less_silica_eV": -1.072, "slab_gap_eV": 4.409, "highest_filled_state_shares": {"Si": 0.0, "O": 0.86, "Hf": 0.06, "Yb": 0.08, "Ba": 0.01}, "lowest_empty_state_shares": {"Si": 0.0, "O": 0.14, "Hf": 0.82, "Yb": 0.03, "Ba": 0.0}, "threshold_shift_V": -0.903, "largest_force_left_eV_per_angstrom": 0.233, "dopants": {"Ba": {"effective_coordination_number": 5.47, "oxygen_bond_angstrom": 2.743, "share_of_its_oxygens_on_Si": 0.67, "share_of_its_oxygens_on_Hf": 0.43}, "Yb": {"effective_coordination_number": 5.76, "oxygen_bond_angstrom": 2.216, "share_of_its_oxygens_on_Si": 0.36, "share_of_its_oxygens_on_Hf": 0.73}}, "Si_O_Si_bridges": 40, "oxygens_on_one_Si": 16, "O_O_bonds": 0}, "structure_from_the_learned_potentials": {"cell_angstrom": [10.5, 10.5, 30.0], "elements": "Si Si O O O Si O Si Si O O Si O O Si O O O O O O Si O O Si Si Si Si O O O Si O O O O Si O Si O O O O O Si O O O Si O O Si O Si O O Si O O O Si O Si O O O O O Si O Si O O O O Hf O Hf O Hf O O Hf O Hf Hf O O Hf O O O Hf O Hf O Hf O O O Hf O Hf O Hf Hf O Hf O O O O O O O O O O O O Hf O O O O Hf Hf O O Hf O O O Hf Hf Hf O Hf O O Hf O O O O O Yb O O Yb Ba Ba O O Ba O O O Yb Yb Ba O", "tags": "011011000100011110110110101111011001110111111100100100111010000011000100212111112222122221121212211111221112212111212121221212121222212221112211111111111111111111", "positions_angstrom": [[5.265, 9.789, 6.552], [7.499, 5.804, 9.616], [9.312, 2.887, 16.994], [4.364, 3.748, 6.957], [8.567, 5.157, 10.747], [0.065, 2.399, 15.992], [2.082, 4.79, 7.607], [4.171, 7.804, 8.565], [0.012, 1.104, 7.279], [9.84, 8.524, 12.372], [4.382, 6.175, 8.285], [0.307, 8.926, 6.287], [2.952, 1.602, 7.762], [0.184, 2.013, 18.941], [8.743, 9.139, 11.381], [9.718, 2.585, 10.619], [7.216, 9.049, 11.908], [5.263, 8.869, 7.929], [0.243, 4.494, 11.995], [8.93, 0.226, 11.184], [6.665, 4.502, 9.077], [3.385, 9.626, 10.989], [1.812, 2.92, 9.538], [0.81, 10.486, 6.39], [10.111, 8.163, 13.906], [8.231, 9.89, 6.524], [7.798, 5.743, 16.831], [6.084, 9.847, 12.77], [9.734, 1.075, 15.514], [0.551, 1.012, 12.471], [0.596, 0.721, 8.777], [7.037, 2.384, 12.815], [0.234, 6.688, 14.111], [3.448, 6.298, 5.916], [4.139, 8.991, 5.626], [4.728, 9.857, 11.854], [1.537, 10.371, 13.211], [6.661, 2.849, 11.305], [2.056, 1.378, 9.095], [8.984, 9.683, 17.034], [9.173, 8.316, 10.088], [8.734, 8.339, 14.673], [6.52, 6.777, 10.393], [6.706, 3.41, 14.057], [9.897, 4.219, 10.635], [2.176, 9.369, 12.054], [1.498, 8.148, 5.496], [10.365, 4.466, 9.084], [9.636, 1.514, 11.808], [6.758, 9.815, 5.865], [2.825, 8.132, 7.707], [5.739, 3.51, 10.051], [8.307, 6.558, 8.376], [2.994, 7.885, 6.099], [3.751, 8.268, 10.106], [2.909, 0.447, 10.141], [5.671, 4.048, 15.28], [8.932, 0.849, 6.916], [9.071, 5.365, 15.922], [9.318, 9.075, 5.598], [3.603, 5.219, 7.177], [0.397, 2.699, 7.168], [4.455, 2.186, 7.563], [5.073, 0.924, 6.726], [4.537, 4.191, 10.882], [2.642, 0.719, 13.968], [5.297, 2.321, 8.962], [10.45, 8.149, 7.706], [1.056, 3.74, 8.277], [5.909, 8.984, 14.121], [9.045, 8.014, 8.535], [8.076, 9.159, 7.957], [2.067, 5.656, 24.444], [3.762, 4.57, 18.696], [9.063, 5.655, 24.441], [5.365, 3.25, 18.726], [6.482, 5.357, 15.893], [3.676, 5.764, 20.339], [5.62, 4.79, 20.58], [7.263, 0.819, 20.412], [9.056, 2.846, 24.5], [2.062, 0.405, 24.45], [0.314, 1.697, 24.078], [0.318, 0.443, 22.495], [7.17, 8.885, 15.828], [9.069, 9.534, 22.981], [9.068, 0.406, 24.452], [0.313, 3.17, 22.692], [3.815, 6.945, 24.076], [7.363, 2.279, 18.634], [7.798, 7.335, 17.138], [5.564, 8.095, 24.503], [7.46, 5.866, 20.382], [5.56, 0.405, 24.437], [2.084, 8.539, 19.12], [7.322, 0.438, 22.494], [2.066, 4.283, 22.973], [5.508, 3.079, 16.605], [7.71, 5.011, 18.376], [0.445, 9.896, 18.823], [9.188, 3.307, 19.092], [9.04, 9.836, 20.803], [9.06, 4.28, 22.975], [7.301, 5.692, 22.494], [0.337, 5.953, 20.313], [3.808, 0.734, 20.38], [2.027, 8.636, 17.039], [5.558, 4.285, 22.977], [2.067, 2.847, 24.501], [5.537, 9.869, 20.809], [2.065, 8.097, 24.502], [5.542, 1.978, 20.437], [2.057, 9.758, 20.85], [5.498, 8.806, 16.944], [7.319, 8.416, 22.691], [9.045, 4.502, 20.782], [5.56, 5.653, 24.455], [0.335, 4.612, 18.75], [3.803, 0.436, 22.489], [2.091, 1.765, 20.6], [5.566, 9.527, 22.973], [5.557, 2.845, 24.501], [2.075, 4.504, 20.799], [3.816, 8.412, 22.684], [8.972, 1.874, 20.629], [3.81, 1.696, 24.07], [8.164, 1.033, 17.049], [3.812, 3.16, 22.676], [6.84, 0.416, 15.853], [7.314, 6.945, 24.078], [0.318, 8.416, 22.681], [0.319, 5.693, 22.489], [7.307, 3.165, 22.682], [0.28, 0.65, 20.419], [0.318, 6.949, 24.072], [2.066, 9.533, 22.975], [3.819, 5.689, 22.492], [5.453, 8.79, 18.909], [4.015, 7.373, 19.162], [6.818, 7.554, 19.677], [7.31, 1.699, 24.072], [9.07, 8.095, 24.504], [9.126, 6.998, 20.57], [0.362, 7.309, 18.724], [8.69, 2.288, 12.93], [2.037, 7.022, 20.584], [8.953, 8.543, 19.028], [3.709, 9.941, 18.835], [1.411, 1.763, 16.678], [0.59, 10.122, 16.619], [4.114, 0.504, 16.208], [5.071, 6.423, 12.182], [4.335, 4.411, 14.471], [3.872, 1.98, 18.586], [2.684, 3.182, 12.761], [7.209, 10.204, 18.722], [6.402, 0.914, 13.063], [0.732, 9.372, 14.301], [2.016, 3.125, 18.994], [9.699, 4.829, 13.918], [1.189, 6.13, 16.584], [0.487, 3.546, 14.911]]}, "structure_after_r2SCAN": {"cell_angstrom": [10.5, 10.5, 30.0], "elements": "Si Si O O O Si O Si Si O O Si O O Si O O O O O O Si O O Si Si Si Si O O O Si O O O O Si O Si O O O O O Si O O O Si O O Si O Si O O Si O O O Si O Si O O O O O Si O Si O O O O Hf O Hf O Hf O O Hf O Hf Hf O O Hf O O O Hf O Hf O Hf O O O Hf O Hf O Hf Hf O Hf O O O O O O O O O O O O Hf O O O O Hf Hf O O Hf O O O Hf Hf Hf O Hf O O Hf O O O O O Yb O O Yb Ba Ba O O Ba O O O Yb Yb Ba O", "tags": "011011000100011110110110101111011001110111111100100100111010000011000100212111112222122221121212211111221112212111212121221212121222212221112211111111111111111111", "positions_angstrom": [[5.265, 9.789, 6.552], [7.458, 5.835, 9.609], [9.22, 3.147, 16.558], [4.364, 3.748, 6.957], [8.543, 5.237, 10.77], [0.077, 2.725, 15.664], [2.082, 4.79, 7.607], [4.171, 7.804, 8.565], [0.012, 1.104, 7.279], [9.898, 8.908, 12.275], [4.382, 6.175, 8.285], [0.307, 8.926, 6.287], [2.952, 1.602, 7.762], [-0.05, 1.875, 18.315], [8.765, 9.286, 11.219], [9.701, 2.716, 10.634], [7.255, 9.243, 11.762], [5.263, 8.869, 7.929], [0.321, 4.695, 11.867], [8.969, 0.322, 10.793], [6.665, 4.502, 9.077], [3.345, 9.613, 10.95], [1.817, 2.922, 9.537], [0.81, 10.486, 6.39], [10.126, 8.324, 13.743], [8.231, 9.89, 6.524], [7.903, 5.901, 16.547], [6.063, 9.906, 12.637], [9.927, 1.278, 15.275], [0.528, 1.052, 12.303], [0.596, 0.721, 8.777], [6.989, 2.379, 12.706], [0.383, 6.904, 13.827], [3.448, 6.298, 5.916], [4.139, 8.991, 5.626], [4.706, 9.798, 11.765], [1.491, 10.461, 13.106], [6.684, 2.859, 11.199], [2.056, 1.378, 9.095], [9.114, 9.797, 16.616], [9.197, 8.252, 10.091], [8.667, 8.205, 14.369], [6.468, 6.82, 10.357], [6.712, 3.496, 13.864], [9.89, 4.324, 10.612], [2.151, 9.39, 12.028], [1.498, 8.148, 5.496], [10.365, 4.466, 9.084], [9.593, 1.516, 11.666], [6.758, 9.815, 5.865], [2.825, 8.132, 7.707], [5.721, 3.527, 10.023], [8.307, 6.558, 8.376], [2.994, 7.885, 6.099], [3.686, 8.248, 10.08], [2.909, 0.45, 10.123], [5.717, 4.243, 15.018], [8.932, 0.849, 6.916], [9.239, 5.635, 15.706], [9.318, 9.075, 5.598], [3.603, 5.219, 7.177], [0.397, 2.699, 7.168], [4.455, 2.186, 7.563], [5.073, 0.924, 6.726], [4.511, 4.206, 10.835], [2.581, 0.834, 13.86], [5.297, 2.321, 8.962], [10.45, 8.149, 7.706], [1.056, 3.74, 8.277], [5.96, 9.021, 13.97], [9.045, 8.014, 8.535], [8.076, 9.159, 7.957], [2.054, 5.782, 24.013], [3.698, 4.655, 18.292], [9.049, 5.782, 24.01], [5.349, 3.373, 18.4], [6.626, 5.526, 15.554], [3.646, 5.838, 19.938], [5.601, 4.867, 20.148], [7.276, 0.931, 20.001], [9.043, 2.972, 24.069], [2.048, 0.531, 24.019], [0.3, 1.823, 23.647], [0.304, 0.57, 22.064], [7.272, 9.011, 15.604], [9.056, 9.661, 22.55], [9.054, 0.533, 24.021], [0.3, 3.296, 22.261], [3.802, 7.072, 23.646], [7.358, 2.376, 18.26], [7.848, 7.481, 16.929], [5.551, 8.222, 24.073], [7.463, 5.976, 19.993], [5.547, 0.531, 24.006], [2.12, 8.615, 18.78], [7.309, 0.564, 22.063], [2.052, 4.409, 22.542], [5.509, 3.29, 16.323], [7.748, 5.11, 18.033], [0.455, 9.889, 18.517], [9.156, 3.41, 18.697], [9.023, 9.946, 20.404], [9.047, 4.407, 22.544], [7.287, 5.818, 22.064], [0.353, 6.011, 19.895], [3.778, 0.855, 19.965], [2.083, 8.807, 16.708], [5.544, 4.411, 22.546], [2.054, 2.974, 24.07], [5.541, 9.999, 20.392], [2.052, 8.224, 24.072], [5.535, 2.072, 20.051], [2.091, 9.862, 20.46], [5.556, 8.913, 16.624], [7.306, 8.542, 22.261], [9.038, 4.6, 20.387], [5.547, 5.78, 24.024], [0.321, 4.612, 18.376], [3.789, 0.562, 22.058], [1.992, 1.835, 20.036], [5.552, 9.653, 22.542], [5.544, 2.972, 24.07], [2.058, 4.604, 20.4], [3.802, 8.538, 22.253], [8.982, 1.999, 20.254], [3.796, 1.822, 23.64], [8.311, 1.178, 16.726], [3.798, 3.286, 22.245], [6.975, 0.546, 15.553], [7.301, 7.071, 23.648], [0.304, 8.542, 22.251], [0.306, 5.819, 22.059], [7.294, 3.292, 22.251], [0.22, 0.744, 20.001], [0.304, 7.075, 23.642], [2.053, 9.66, 22.544], [3.806, 5.815, 22.062], [5.456, 8.876, 18.576], [4.016, 7.467, 18.788], [6.763, 7.652, 19.388], [7.297, 1.825, 23.642], [9.056, 8.222, 24.073], [9.144, 7.074, 20.1], [0.449, 7.33, 18.302], [8.591, 2.063, 12.838], [2.034, 7.101, 20.202], [9.021, 8.632, 18.624], [3.727, 10.039, 18.46], [1.514, 2.338, 16.37], [0.721, 10.392, 16.427], [4.29, 0.622, 15.862], [4.922, 6.501, 12.14], [4.399, 4.696, 14.215], [3.895, 2.07, 18.195], [2.576, 3.305, 12.593], [7.298, 10.285, 18.324], [6.172, 1.0, 12.962], [0.687, 9.522, 14.244], [1.979, 3.171, 18.427], [9.657, 5.202, 13.66], [1.464, 6.268, 16.209], [0.428, 3.809, 14.508]]}, "run_times": ["melt and quench of 2 cells with the learned potential PET-MAD, 64 runs (162 atoms): 2,030 to 5,521 s each on 4 vCPUs (AMD EPYC, Intel Xeon).", "r²SCAN relaxation in VASP, 128 runs (162 atoms): 865 to 6,816 s each on 16 vCPUs (AMD EPYC, Intel Xeon).", "HSE06 single point in VASP, 4 runs (162 atoms): 1,138 to 2,024 s each on 16 vCPUs (AMD EPYC, Intel Xeon)."]}